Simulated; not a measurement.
{"material": "amorphous Hf₅₂Ti₂₆Zr₂₂ oxide", "nominal_atomic_percent": {"Hf": 17.33, "O": 66.67, "Ti": 8.67, "Zr": 7.33}, "how_its_cells_were_made": "The learned potential PET-MAD-S 1.6 cooled 6 melts of about 100 atoms (starting temperature 4100 to 4500 K) at 91 to 99 K/ps, with its pressure corrected to DFT's, to 45% of their starting temperature, and then to 300 K in a few ps. VASP, in r²SCAN+rVV10 without spin, then relaxed each glass's atoms and volume at 0 K. Springs kept the hot anions from pairing. So fast a quench leaves more disorder than a real glass has, and the composition may really crystallise or unmix.", "cell": "Number 6 of 6. One cell's values scatter about the glass's.", "atoms_in_the_cell": {"Hf": 18, "O": 68, "Ti": 9, "Zr": 7}, "structure": {"method": "A learned potential's quench, last relaxed in r²SCAN+rVV10 by our DFT code.", "cubic_cell_side_angstrom": 10.679, "positions_angstrom": {"Hf": [[0.52, 9.27, 2.69], [0.41, 5.78, 0.04], [0.87, 5.27, 6.79], [9.82, 7.05, 4.87], [8.55, 2.5, 7.03], [3.27, 7.27, 8.51], [7.15, 0.08, 1.66], [1.85, 1.2, 0.64], [9.17, 2.44, 0.6], [4.84, 3.16, 1.9], [1.95, 4.68, 3.72], [2.7, 7.06, 1.75], [5.29, 0.08, 5.72], [0.54, 2.99, 8.87], [7.54, 2.62, 3.82], [8.06, 10.66, 8.93], [10.61, 1.73, 3.5], [9.0, 7.67, 8.17]], "O": [[6.85, 1.29, 7.79], [7.43, 9.75, 3.41], [6.2, 1.76, 2.42], [0.8, 8.09, 4.52], [2.61, 6.43, 10.4], [2.52, 4.58, 5.8], [4.36, 7.95, 6.87], [9.05, 8.55, 6.09], [1.0, 1.03, 9.44], [3.92, 3.86, 3.65], [2.52, 8.77, 3.0], [8.43, 0.56, 0.16], [3.96, 5.37, 8.54], [5.15, 10.18, 1.64], [7.31, 8.71, 1.06], [5.02, 3.31, 10.38], [9.21, 2.2, 9.08], [7.45, 8.8, 8.77], [4.05, 1.25, 4.52], [6.21, 7.52, 4.13], [2.31, 3.28, 10.27], [1.12, 5.0, 8.75], [6.81, 6.42, 1.85], [1.45, 5.37, 1.88], [5.23, 5.67, 5.43], [9.87, 6.35, 6.81], [4.66, 7.52, 1.74], [9.21, 2.02, 5.04], [9.88, 9.55, 8.91], [6.96, 6.45, 7.07], [9.46, 6.01, 1.24], [4.25, 0.69, 7.3], [7.72, 3.89, 0.62], [5.94, 6.06, 10.09], [1.46, 2.77, 4.27], [0.37, 5.44, 4.7], [6.65, 9.33, 6.09], [6.95, 3.82, 8.29], [0.23, 10.22, 0.83], [3.15, 6.43, 3.73], [8.55, 5.97, 9.28], [4.83, 3.22, 6.91], [4.31, 9.42, 4.58], [3.47, 1.77, 1.75], [6.05, 0.45, 10.06], [10.34, 3.91, 10.48], [10.63, 7.34, 9.49], [2.12, 9.08, 9.03], [9.18, 3.65, 2.9], [3.58, 0.92, 9.63], [8.33, 6.19, 3.82], [1.55, 0.45, 2.86], [1.98, 7.05, 6.96], [7.35, 3.72, 5.7], [10.3, 3.56, 7.12], [6.87, 1.08, 5.04], [4.12, 5.05, 1.38], [0.92, 7.84, 1.09], [10.18, 10.49, 4.07], [2.11, 9.93, 6.25], [4.68, 8.45, 9.86], [2.84, 10.08, 0.83], [1.97, 2.2, 7.29], [9.44, 8.22, 3.04], [8.63, 1.35, 2.48], [9.01, 0.49, 7.07], [0.29, 2.18, 1.51], [6.44, 4.22, 3.06]], "Ti": [[0.53, 9.05, 10.09], [4.45, 10.17, 10.56], [6.12, 4.65, 6.65], [7.29, 4.89, 9.76], [5.94, 7.55, 0.43], [7.64, 7.95, 2.86], [5.99, 7.57, 6.04], [8.32, 5.15, 2.24], [3.57, 4.63, 10.19]], "Zr": [[8.54, 10.35, 5.28], [5.25, 2.0, 8.74], [2.65, 8.28, 5.3], [3.19, 2.72, 5.72], [2.3, 0.26, 7.96], [5.19, 5.89, 3.33], [3.57, 10.58, 2.93]]}}, "density": {"method": "The volume that VASP's r²SCAN+rVV10 gave after the learned potential's quench.", "known_error": "It was 4% from the measured density (root mean square) in 45 oxide glasses and dense films.", "g_per_cm3": 7.32}, "thermal_conductivity": {"method": "Calculated by the harmonic theory of Allen and Feldman, in r²SCAN+rVV10 without spin, by our plane-wave PAW DFT code. That relaxed the cell's atoms again at its volume, to 0.003 eV/Å, and found its force constants by perturbation theory, at 500 eV and Γ. They were interpolated to 4×4×4 wavevectors, with the long-ranged forces of the Born charges. A mode's diffusivity sums its couplings to the others by the heat flux, and we gave that sum's delta function a Gaussian's standard deviation of 1.2 meV, which is four spacings of the lower half of the modes. The modes have Bose–Einstein statistics, and the structure is frozen at every temperature. Anharmonicity, the long free paths of sound waves, any electrons' heat and a film's interfaces are left out.", "known_error": "It usually reads low, and it failed its check on films. For about 55 bulk oxide glasses at room temperature, it gave a median 0.8 of the measured value, and 0.65 to 1.1 for eight in ten. About a quarter of those were measured as diffusivities, which we multiplied by our own heat capacities. For 19 oxide and nitride films the median was 0.8 too, but that range was 0.5 to 1.6, and it predicted the changes between one laboratory's films no better than assuming none. In–Zn and In–Ga–Zn oxides read 0.45 to 0.75, and no oxide of Hf or Zr could be checked. Other temperatures are nearly unchecked, and the cold values can be much lower still, as Si₃N₄'s was at 100 K.", "at_300_k_w_per_m_k": 0.92, "along_x_y_and_z_at_300_k_w_per_m_k": [0.9, 0.983, 0.877], "by_temperature_w_per_m_k": {"100 K": 0.415, "150 K": 0.599, "200 K": 0.74, "250 K": 0.845, "300 K": 0.92, "400 K": 1.01, "500 K": 1.07, "600 K": 1.1}}, "dielectric_response": {"method": "Perturbation theory in r²SCAN+rVV10 by our DFT code, on a shifted 2×2×2 mesh, with the ions' part from the harmonic modes at Γ. One soft mode can dominate that part in a cell.", "known_error": "These weren't themselves checked against measurements. In 356 oxide cells both constants were a median 2% above those of a method in VASP, whose static constant erred by about 25% against measured oxides. That one was 1.6 to 1.8 times too high for five of nine films with much La or Zr, and only 0.4 to 0.6 of the four highest measured constants, those of Nb₂O₅, SrTa₂O₆, LaLuO₃ and a bismuth borate.", "electronic_dielectric_constant": 4.72, "static_dielectric_constant": 21.2, "mean_born_charges_e": {"Hf": 5.16, "O": -2.52, "Ti": 4.64, "Zr": 5.27}}, "run_times": ["r²SCAN+rVV10 relaxation, perturbation theory with a field and Allen–Feldman sums in our DFT code (102 atoms): 769 s on 16 vCPUs (AMD EPYC)."]}